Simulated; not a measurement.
{"formula": "CaMnP4O12", "space_group": "C2/c", "property": "dielectric response", "method": {"name": "r²SCAN+U (U = 1.7 eV on Mn) finite displacements for the vibrations and the Born charges, by forces and Berry phases, and HSE06 perturbation theory for the electronic permittivity, at 0 K, in its magnetic order", "program": "dft", "known_error": "In our tests of this method on magnetic insulators in which HSE06 gave a value, most of them with a U, the electronic permittivity was typically 5% from the measured one (12 crystals, whose mean errors reached 10%), and the static one typically 7% (15, many measured at room temperature, whose mean errors reached 21%)."}, "notes": ["Perturbation theory here doesn't take r²SCAN with spin, so the electronic permittivity is HSE06's, on the same structure.", "The indices and the reflectance, at normal incidence, hold well below the gap and above the vibrations, and the polarisability is by Clausius and Mossotti's relation. A single permittivity is a mean over directions, and the single index and the reflectance follow from the mean electronic permittivity. The principal indices are listed lowest first, and the birefringence is their spread.", "Tensors have x along a and y in the plane of a and b, and a Born tensor is that of the atom at its site's listed position, with a row for each direction of the field. An element's sites are numbered in the structure's order.", "The listed frequencies are harmonic, at Γ and transverse, with each degenerate set given once. Stability away from Γ wasn't calculated.", "The remaining notes are on the crystal's structure and ground state.", "In our tests on oxides of divalent Mn or Ni, the gap in r²SCAN with a U was mostly too narrow, by up to 1.8 eV.", "r²SCAN+U can choose the wrong magnetic order, or give one to a crystal that really has none."], "values": {"static_permittivity": 5.59, "electronic_permittivity": 2.44, "ionic_permittivity": 3.15, "refractive_index": 1.56, "principal_refractive_indices": [1.553, 1.562, 1.576], "birefringence": 0.024, "reflectance_below_the_gap": 0.048, "electronic_polarisability_Å3_per_formula_unit": 18.7, "static_permittivity_tensor": [[5.57, 0, 0.41], [0, 5.79, 0], [0.41, 0, 5.41]], "electronic_permittivity_tensor": [[2.42, 0, 0.01], [0, 2.48, 0], [0.01, 0, 2.43]], "born_charges_e": [{"site": "Ca", "mean": 2.61, "tensor": [[2.54, 0, -0.11], [0, 2.74, 0], [0.07, 0, 2.54]]}, {"site": "Mn", "mean": 2.49, "tensor": [[2.51, 0.21, -0.23], [0.07, 2.43, 0.07], [-0.34, 0.39, 2.53]]}, {"site": "P1", "mean": 3.5, "tensor": [[3.43, 0.12, 0.11], [-0.27, 3.81, 0.26], [0.22, -0.41, 3.27]]}, {"site": "P2", "mean": 3.56, "tensor": [[3.45, -0.53, 0.47], [-0.1, 3.63, 0.08], [0.33, 0.37, 3.6]]}, {"site": "O1", "mean": -1.5, "tensor": [[-1.22, -0.48, 0.3], [-0.4, -1.96, 0.49], [0.21, 0.53, -1.33]]}, {"site": "O2", "mean": -1.58, "tensor": [[-2.02, -0.15, 0.32], [-0.34, -1.3, 0.4], [0.3, 0.17, -1.44]]}, {"site": "O3", "mean": -1.65, "tensor": [[-1.5, 0.69, -0.49], [0.75, -1.93, 0.74], [-0.48, 0.7, -1.53]]}, {"site": "O4", "mean": -1.71, "tensor": [[-1.41, 0.74, -0.67], [0.63, -1.88, 0.89], [-0.62, 0.94, -1.85]]}, {"site": "O5", "mean": -1.66, "tensor": [[-2.22, -0.58, 0.06], [-0.48, -1.48, 0.35], [-0.05, 0.27, -1.26]]}, {"site": "O6", "mean": -1.5, "tensor": [[-1.04, 0.17, 0.07], [0.2, -1.47, -0.69], [0.22, -0.8, -1.99]]}], "infrared_active_frequencies_cm-1": [75, 89, 100, 108, 123, 137, 152, 154, 169, 172, 194, 202, 208, 223, 234, 240, 245, 261, 285, 289, 303, 309, 315, 317, 365, 367, 381, 387, 456, 458, 490, 501, 518, 527, 533, 544, 574, 578, 701, 705, 728, 744, 981, 995, 1027, 1033, 1094, 1102, 1104, 1114, 1262, 1267, 1272, 1299], "permittivity_that_each_adds": [0.08, 0.03, 0.03, 0.06, 0.0, 0.13, 0.0, 0.07, 0.0, 0.05, 0.05, 0.16, 0.0, 0.19, 0.15, 0.27, 0.35, 0.19, 0.04, 0.01, 0.02, 0.16, 0.01, 0.01, 0.01, 0.02, 0.01, 0.01, 0.02, 0.0, 0.15, 0.09, 0.1, 0.07, 0.0, 0.01, 0.0, 0.0, 0.0, 0.02, 0.04, 0.01, 0.13, 0.04, 0.07, 0.1, 0.03, 0.0, 0.02, 0.0, 0.0, 0.02, 0.08, 0.03], "other_optical_frequencies_cm-1": [62, 65, 75, 94, 110, 128, 132, 156, 162, 183, 192, 207, 210, 212, 247, 273, 275, 310, 321, 330, 333, 368, 376, 396, 401, 421, 432, 445, 446, 499, 528, 557, 559, 599, 604, 657, 671, 781, 803, 898, 899, 1049, 1051, 1061, 1068, 1132, 1152, 1259, 1271, 1292, 1320], "highest_polar_longitudinal_frequency_cm-1": 1349}, "structure": {"cell": {"a": 12.406, "b": 8.751, "c": 10.178, "beta": 119.22}, "sites": [["Ca", "4e", 0, 0.5453, 0.25], ["Mn", "4c", 0.25, 0.25, 0], ["P", "8f", 0.0041, 0.2224, 0.4726], ["P", "8f", 0.1902, 0.0034, 0.6933], ["O", "8f", 0.0393, 0.3596, 0.4189], ["O", "8f", 0.051, 0.2436, 0.9253], ["O", "8f", 0.0878, 0.1211, 0.1702], ["O", "8f", 0.1217, 0.1129, 0.5504], ["O", "8f", 0.2109, 0.4248, 0.8269], ["O", "8f", 0.2271, 0.0851, 0.8355]], "relaxed_in": "r²SCAN+U (U = 1.7 eV on Mn)", "starting_structure": "a calculated one from the Materials Project"}, "ground_state": {"method": "r²SCAN+U", "program": "dft", "energy_above_hull_meV_per_atom": 1, "magnetic_order": "antiferromagnetic"}, "notes_on_the_results": {"notes": ["Of the 3.15 that the ions add to the mean permittivity, 0.35 comes from the vibration at 245 cm⁻¹ (kinetic energy 51% Ca, 25% O and 19% Mn) and 0.27 from that at 240 cm⁻¹ (55% O and 38% Mn). The lowest vibration that adds 0.1 or more is at 137 cm⁻¹ (64% O and 27% Mn), and adds 0.13. The polar vibrations' mean frequency, weighted by what each adds and taken over inverse squares, is 238 cm⁻¹. That leaves out those under 89 cm⁻¹, which together add only 0.08.", "The lowest optical vibration's kinetic energy is 95% O, and the highest one's 58% O and 42% P.", "The structure's symmetry forbids piezoelectricity.", "For comparison, the crystal was relaxed again and calculated wholly in PBEsol, with a U of 3.9 eV on Mn. Its volume there is 0.9% larger. Its gap on the k-mesh is then 4.74 eV. That gives a mean electronic permittivity of 2.63 and a static one of 6.03, with the lowest vibration at 56 cm⁻¹. That relaxation, and any run in PBEsol with phonons or Berry phases, count in this record's times, but not in its values."]}, "run_times": {"this_property": ["r²SCAN+U finite-difference Γ-point phonons with their ground state (36 atoms, 18 k-points, spin-polarised): 19 min on 16 vCPUs (Intel Xeon).", "r²SCAN+U single point with Berry-phase polarisation, 55 runs (36 atoms, 3×3×3 k-mesh, spin-polarised): 8 to 61 s each on 16 vCPUs, summing to 29 min.", "HSE06 single point (36 atoms, 9 k-points, spin-polarised): 46 s on 16 vCPUs (Intel Xeon).", "HSE06 DFPT permittivity and Born charges with their ground state (36 atoms, 9 k-points, further k-points of its own for the field's response, spin-polarised): 13 min on 32 vCPUs (Intel Xeon).", "PBEsol+U single point, 2 runs (36 atoms, spin-polarised): 13 s (18 k-points) and 27 s (84 k-points) on 16 vCPUs (AMD EPYC).", "PBEsol+U relaxation (36 atoms, 18 k-points, spin-polarised, 7 steps): 23 s on 16 vCPUs (AMD EPYC).", "PBEsol+U single point with band energies, 2 runs (36 atoms, 84 k-points, spin-polarised): 38 s (bands at 44 k-points) and 89 s (bands at 111 k-points) on 16 vCPUs (AMD EPYC).", "PBEsol+U DFPT Γ-point phonons, permittivity and Born charges with their ground state (36 atoms, 18 k-points, further k-points of its own for the field's response, spin-polarised): 4.6 min on 16 vCPUs (Intel Xeon).", "Together these used 22 vCPU-hours."]}}